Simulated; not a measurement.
{"formula": "CrTiS4", "space_group": "P2/m", "property": "relaxed structure and formation energy", "method": {"name": "r²SCAN+rVV10", "program": "dft", "known_error": "On layered crystals in our tests, it missed measured formation enthalpies by 0.08 eV per atom and volumes by 1.9% on average. Its competing phases and elements may have used any of our builds. Put on one zero, their energies agreed within 0.13 meV per atom in nine of ten, but about one magnetic run in fifty ended in another state."}, "notes": ["A learned potential took the relaxation's first steps, and DFT finished it. No distortion of lower symmetry was looked for, except any that an order of spins or orbitals brings, so the crystal may be unstable against one.", "The hull is built from a list of measured and predicted phases of these elements, in the same method. Most of those were relaxed by a learned potential and then loosely by DFT, which in a few left the potential's cell as it was.", "In our tests the cohesive energies of 22 transition metals missed by 0.4 eV per atom on average, and a compound carries its elements' errors in proportion.", "The states at the Fermi level are averaged over about 0.1 eV.", "A label such as S1 counts that element's sites, in the structure's order.", "Without a U, r²SCAN+rVV10 can turn an insulating sulfide or selenide with moments into a metal, as r²SCAN did GaV₄S₈ in our tests, though most such metals had no gap in HSE06 either.", "r²SCAN+rVV10 can give a metal moments that are too large, or that the real one lacks, and can choose the wrong order."], "structure": {"cell": {"a": 5.684, "b": 3.372, "c": 6.213, "beta": 107.73}, "sites": [["Cr", "1a", 0, 0, 0], ["Ti", "1e", 0.5, 0.5, 0], ["S", "2m", 0.2511, 0, 0.7582], ["S", "2n", 0.237, 0.5, 0.2362]], "relaxed_in": "r²SCAN+rVV10", "before_relaxation": {"source": "a calculated one from the Alexandria database", "space_group": "P2/m", "cell": {"a": 5.667, "b": 3.369, "c": 6.841, "beta": 106.31}, "sites": [["Cr", "1a", 0, 0, 0], ["Ti", "1e", 0.5, 0.5, 0], ["S", "2m", 0.2557, 0, 0.78], ["S", "2n", 0.2282, 0.5, 0.2135]]}}, "values": {"formation_energy_eV_per_atom": -1.117, "energy_above_hull_meV_per_atom": 90, "cohesive_energy_eV_per_atom": 4.61, "band_gap_eV": 0.0, "states_at_fermi_level_per_eV_per_atom": 0.37, "unenhanced_sommerfeld_coefficient_mJ_per_K2_per_mol_of_atoms": 0.86, "density_g_per_cm3": 3.34, "volume_Å3_per_atom": 18.9, "magnetic_order": "ferromagnetic", "kind_of_order_is_decided_in_this_method": true, "net_moment_μB_per_formula_unit": 2.2, "dimensions_of_bonding": 2, "is_polar": false, "nearest_neighbours_Å": {"Cr–S": 2.37, "Ti–S": 2.39}, "neighbours": {"Cr": "6 S at 2.37 Å [CrS₆ octahedron, angles 87 to 93°]", "Ti": "6 S (2 at 2.39 and 4 at 2.41 Å) [TiS₆ octahedron]", "S1": "1 Cr at 2.37 Å and 2 Ti at 2.41 Å", "S2": "2 Cr at 2.37 Å and 1 Ti at 2.39 Å"}, "shortest_distances_of_other_pairs_Å": {"Cr–Ti": 3.3, "Cr–Cr": 3.37, "Ti–Ti": 3.37}, "lowest_mixture_of_other_formulas": [{"formula": "Cr2S3", "space_group": "R-3", "share_of_atoms": 0.417, "formation_energy_eV_per_atom": -1.059, "structure_is_from": "the Materials Project"}, {"formula": "TiS3", "space_group": "P2_1/m", "share_of_atoms": 0.333, "formation_energy_eV_per_atom": -1.161, "structure_is_from": "the Materials Project"}, {"formula": "TiS2", "space_group": "P-3m1", "share_of_atoms": 0.25, "formation_energy_eV_per_atom": -1.515, "structure_is_from": "the Materials Project"}], "energy_above_that_mixture_meV_per_atom": 90}, "notes_on_the_results": {"notes": ["Through its 6 S, Cr shares edges with 2 Cr and 4 Ti. Through its 6 S, Ti shares edges with 4 Cr and 2 Ti.", "The strongest bonds, judged by their lengths, form layers, and the shortest contact between those is S–S at 3.59 Å.", "The formation energy is relative to antiferromagnetic bcc Cr, ω-Ti (lower in r²SCAN+rVV10 than its usual form) and orthorhombic S₈.", "Another structure of this formula, one from the Materials Project in space group Imma, lies 12 meV per atom above the crystal."]}, "run_times": {"relaxation_and_ground_state": ["The learned potential PET-OMat, first guess at the structure, which DFT may not use (6 atoms): 9 s on 4 vCPUs (Intel Xeon).", "r²SCAN+rVV10 single point, 7 runs (6 atoms): from 6 s (280 k-points, light settings) to 17 s (288 k-points, spin-polarised, light settings) on 4 vCPUs (Intel Xeon), summing to 95 s.", "r²SCAN+rVV10 single point, 16 runs (spin-polarised, light settings): from 3 s (6 atoms, 300 k-points) to 56 s (24 atoms, 72 k-points) on 16 vCPUs, summing to 3.4 min.", "r²SCAN+rVV10 relaxation, 5 runs (spin-polarised): from 8 s (6 atoms, 336 k-points, 5 steps) to 41 s (6 atoms, 320 k-points, 9 steps) on 16 vCPUs, summing to 89 s.", "r²SCAN+rVV10 single point with band energies (6 atoms, 864 k-points, bands at 525 k-points, spin-polarised): 32 s on 16 vCPUs (Intel Xeon).", "Together these used 94 vCPU-minutes."]}}